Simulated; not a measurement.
{"formula": "Nb2VC2", "space_group": "C2/m", "property": "surface energy and work function", "of": {"face": "(0 0 1)", "termination": "V, with NbC at 0.77 Å beneath it as cut"}, "method": {"name": "r²SCAN on a slab", "program": "dft", "known_error": "In our r²SCAN tests, work functions were 0.2 eV too low on average and up to 0.7 (37 faces of 16 crystals), and five elements' mean surface energies within 21% of measurement; compounds' are untested."}, "notes": ["The surface stress is rough: in our test on one face of a metal, it went from 0.8 to 1.9 N/m with the mesh and the thickness.", "The cut breaks 27.2 Nb–V (2.97 to 3.15 Å), 9.1 V–C (1.98 Å), 4.5 Nb–Nb (3.02 Å) and 4.5 V–V (2.67 Å) bonds per nm², for the two new faces together.", "The slab is bare and stoichiometric. A learned potential (PET-OMat) chose its cut and starting positions, from which r²SCAN relaxed it. A reconstruction may have been missed, and no other thickness was tried."], "values": {"surface_energy_J_per_m2": 2.74, "work_function_eV": 3.21, "tensile_surface_stress_averaged_over_directions_N_per_m": 1.0, "outer_atoms_move_out_from_slab_middle_A": {"V": -0.15}}, "structure": {"cell": {"a": 9.778, "b": 4.514, "c": 6.032, "beta": 113.43}, "sites": [["Nb", "4i", 0.0163, 0, 0.2618], ["Nb", "4i", 0.3282, 0, 0.9068], ["V", "4i", 0.3512, 0, 0.3999], ["C", "4i", 0.1685, 0, 0.0886], ["C", "4i", 0.4968, 0, 0.7409]], "relaxed_in": "r²SCAN", "starting_structure": "a calculated one from the Alexandria database", "slab": {"atoms": 30, "thickness_A": 16.6, "surface_cell": {"a": 4.51, "b": 5.38, "gamma": 114.8}}}, "ground_state": {"method": "r²SCAN", "program": "dft", "energy_above_hull_meV_per_atom": 39, "magnetic_order": "none"}, "run_times": {"this_property": ["The learned potential PET-OMat, first guess at the structure, which DFT may not use (10 atoms): 9 s on 4 vCPUs (Intel Xeon).", "The learned potential PET-OMat, screening and relaxations of candidate slabs, 3 runs (at most 112 atoms): from 32 s (1 face) to 3.9 min (15 faces) on 16 vCPUs, summing to 5.3 min.", "r²SCAN relaxation in a fixed cell (50 atoms, 24 k-points, cell with vacuum, 5 steps): 39 s on 16 vCPUs (AMD EPYC).", "r²SCAN single point (50 atoms, 54 k-points, cell with vacuum): 3.4 min on 4 vCPUs (Intel Xeon 6975P-C).", "r²SCAN single point, 2 runs (10 atoms): 28 s (1,566 k-points) and 36 s (2,160 k-points) on 16 vCPUs (AMD EPYC).", "r²SCAN relaxation in a fixed cell, 2 runs (30 atoms, 64 k-points, cell with vacuum): 69 s (8 steps) and 82 s (6 steps) on 16 vCPUs (Intel Xeon).", "r²SCAN single point, 3 runs: from 39 s (10 atoms, 12×12×12 k-mesh) to 63 s (30 atoms, 144 k-points, cell with vacuum) on 16 vCPUs (Intel Xeon), summing to 2.5 min.", "Together these used 3.4 vCPU-hours.", "These runs were for 3 cuts of its faces together."]}}